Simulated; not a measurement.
{"formula": "C10H10O4S2", "space_group": "P-1", "property": "relaxed structure and formation energy", "method": {"name": "r²SCAN+rVV10", "program": "dft", "known_error": "On molecular and organic crystals with hydrogen in our tests, none with a Hubbard U, it put 14 formation energies 0.1 eV per atom below their measured enthalpies, and made volumes 5% too small, on average. Its competing phases and elements may have used any of our builds. Put on one zero, their energies agreed within 0.13 meV per atom in nine of ten, but about one magnetic run in fifty ended in another state."}, "notes": ["The hull is built from a list of measured and predicted phases of these elements, in the same method. Most of those were relaxed by a learned potential and then loosely by DFT, which in a few left the potential's cell as it was.", "The formation energy leaves out zero-point energy, which matters with so much hydrogen.", "The cohesive energy is relative to free atoms, and not to free molecules.", "An organic compound can lie far above the hull and still keep, since its bonds change only over high barriers.", "A label such as C1 counts that element's sites, in the structure's order.", "The formation energy is relative to graphite, H₂ molecules, O₂ molecules and orthorhombic S₈.", "Our list of phases has no other structure of this formula, so none was compared.", "In a crystal of molecules, the gap in r²SCAN+rVV10 was typically 35 to 45% narrower than by G₀W₀ in our tests."], "values": {"formation_energy_eV_per_atom": -0.353, "energy_above_hull_meV_per_atom": 164, "cohesive_energy_eV_per_atom": 4.89, "band_gap_eV": 3.02, "gap_is_direct": false, "least_direct_gap_eV": 3.21, "density_g_per_cm3": 1.72, "volume_Å3_per_atom": 9.6, "magnetic_order": "none", "dimensions_of_bonding": 0, "is_polar": false, "nearest_neighbours_Å": {"H–O": 1.01, "C–H": 1.08, "C–O": 1.23, "C–C": 1.39, "C–S": 1.76}, "neighbours": {"C1": "2 C at 1.40 Å (119° apart) and 1 S at 1.76 Å", "C2": "2 O at 1.23 and 1.31 Å (124° apart) and 1 C at 1.50 Å", "C3": "2 H at 1.09 Å (108° apart), 1 C at 1.50 Å and 1 S at 1.81 Å (C–C–S 108°)", "C4 and C5": "1 H at 1.08 Å and 2 C at 1.39 to 1.40 Å (C–C–C 120 to 121°)", "H1": "1 O at 1.01 Å, facing 1 O at 1.57 Å (O–H···O 179°)", "H2, H3, H4 and H5": "1 C at 1.08 to 1.09 Å", "O1": "1 C at 1.23 Å", "O2": "1 H at 1.01 Å and 1 C at 1.31 Å", "S": "2 C at 1.76 and 1.81 Å (103° apart)"}, "lowest_mixture_of_other_formulas": [{"formula": "H2O", "space_group": "R-3", "share_of_atoms": 0.462, "formation_energy_eV_per_atom": -1.067, "structure_is_from": "the Materials Project"}, {"formula": "C", "share_of_atoms": 0.365}, {"formula": "CH4", "space_group": "I-43m", "share_of_atoms": 0.096, "formation_energy_eV_per_atom": -0.258, "structure_is_from": "the Materials Project"}, {"formula": "S", "share_of_atoms": 0.077}], "energy_above_that_mixture_meV_per_atom": 164}, "measured": ["Measured at an unlisted temperature: a = 5.563 Å, b = 6.931 Å, c = 7.617 Å, α = 79.81°, β = 70.74° and γ = 76.11° (Yin and Feng, Acta Crystallographica E, 2009; COD 2221885). The relaxed volume is 6.7% smaller. In the measured cell, the relaxed fractional coordinates put every atom but H within 0.08 Å of its measured place, and every H within 0.25 Å. A measured place of H is often rough, above all where it was found with X-rays, which hardly see H and put it too near the atom that it is bonded to.", "Measured: volume 10.29 Å³/atom (296 K, diffraction)."], "structure": {"cell": {"a": 5.42, "b": 6.738, "c": 7.354, "alpha": 82.79, "beta": 72.17, "gamma": 78.18}, "sites": [["C", "2i", 0.0589, 0.3037, 0.0829], ["C", "2i", 0.0824, 0.2346, 0.6051], ["C", "2i", 0.1452, 0.0221, 0.6889], ["C", "2i", 0.2009, 0.5928, 0.8751], ["C", "2i", 0.2583, 0.3986, 0.957], ["H", "2i", 0.2311, 0.4595, 0.4664], ["H", "2i", 0.2552, 0.924, 0.572], ["H", "2i", 0.2703, 0.0199, 0.7814], ["H", "2i", 0.3604, 0.6611, 0.778], ["H", "2i", 0.4609, 0.32, 0.9204], ["O", "2i", 0.1454, 0.6798, 0.3816], ["O", "2i", 0.29, 0.3167, 0.5182], ["S", "2i", 0.1616, 0.0583, 0.1773]], "relaxed_in": "r²SCAN+rVV10", "before_relaxation": {"source": "a measured one from the Crystallography Open Database", "space_group": "P-1", "cell": {"a": 5.563, "b": 6.931, "c": 7.617, "alpha": 79.81, "beta": 70.74, "gamma": 76.11}, "sites": [["C", "2i", 0.0592, 0.305, 0.0827], ["C", "2i", 0.0766, 0.2324, 0.6082], ["C", "2i", 0.1385, 0.0208, 0.693], ["C", "2i", 0.1956, 0.591, 0.8756], ["C", "2i", 0.2528, 0.3976, 0.9578], ["H", "2i", 0.237, 0.425, 0.481], ["H", "2i", 0.2379, 0.9348, 0.5954], ["H", "2i", 0.2411, 0.0134, 0.776], ["H", "2i", 0.3282, 0.6512, 0.7923], ["H", "2i", 0.4241, 0.3288, 0.9287], ["O", "2i", 0.1441, 0.6795, 0.3795], ["O", "2i", 0.2834, 0.3081, 0.5202], ["S", "2i", 0.1624, 0.0595, 0.1783]]}}, "notes_on_the_results": {"notes": ["DFT reaches this structure both by itself and after a learned potential has taken the relaxation's first steps. No distortion of lower symmetry was looked for, except any that an order of spins or orbitals brings, so the crystal may be unstable against one.", "Its volume ends 7% smaller than in the measured structure from which it began. The calculation leaves out thermal and zero-point expansion.", "The strongest bonds, judged by their lengths, form separate C₁₀H₁₀O₄S₂ groups, and the shortest contact between those is H–O at 1.57 Å. Between atoms other than H it is O–O at 2.59 Å.", "No moments survive from a start with parallel spins.", "The band gap is indirect, from the zone-boundary point k = (0.5, 0, 0) to the zone-boundary point k = (0, 0.5, 0). The least direct gap lies at a point near k = (0.38, 0.06, 0.13). Here k is in the reciprocal axes of the conventional cell."]}, "run_times": {"relaxation_and_ground_state": ["The learned potential PET-MAD, first guess at the structure, which DFT may not use (26 atoms): 30 s on 4 vCPUs (AMD EPYC).", "r²SCAN+rVV10 single point, 2 runs (26 atoms, 36 k-points, spin-polarised): 8 to 10 s each on 16 vCPUs (AMD EPYC).", "r²SCAN+rVV10 relaxation, 5 runs (26 atoms): from 5 s (45 k-points, 2 steps) to 20 s (36 k-points, 16 steps) on 16 vCPUs (AMD EPYC), summing to 62 s.", "r²SCAN+rVV10 single point with band energies, 2 runs (26 atoms, 45 k-points): 8 s (bands at 156 k-points) and 25 s (bands at 59 k-points) on 16 vCPUs.", "Together these used 32 vCPU-minutes."]}}